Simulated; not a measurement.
{"formula": "YbGeF7", "space_group": "P2_1", "property": "relaxed structure and formation energy", "method": {"name": "r²SCAN", "program": "our DFT code", "known_error": "On oxides and halides in our tests, it missed measured formation enthalpies by 0.07 eV per atom and volumes by 1% on average. Its competing phases and elements may have used any of our builds. Put on one zero, their energies agreed within 0.13 meV per atom in nine of ten, but about one magnetic run in fifty ended in another state."}, "notes": ["A learned potential took the relaxation's first steps, and DFT finished it. No distortion of lower symmetry was looked for, except any that an order of spins or orbitals brings, so the crystal may be unstable against one.", "The values with spin–orbit coupling rest on a further run, with no atom moved and the spins started along c. All the others leave it out. In our tests on six compounds, our DFT code and VASP differed by 0.01 eV per atom on average in the coupling's effect on the formation energy.", "The hull is built from a list of measured and predicted phases of these elements, in the same method. Most of those were relaxed by a learned potential and then loosely by DFT, which in a few left the potential's cell as it was.", "A label such as F1 counts that element's sites, in the structure's order.", "The formation energy is relative to fcc Yb, diamond Ge and F₂ molecules.", "Our list of phases has no other structure of this formula, so none was compared.", "r²SCAN binds trivalent Yb too weakly, by about 0.6 eV for each Yb atom beyond its usual error, and divalent YbCl₂ by 0.4, in our tests against measurement. It also puts Yb's filled 4f levels too high, which narrows the gap of a compound of divalent Yb or closes it.", "Beside the open 4f shell of trivalent Ce, Eu or Yb, the gap in r²SCAN usually opens at the 4f levels, and was 4 to 8 times too narrow in our tests on five oxides.", "With spin–orbit coupling a gap in r²SCAN is usually too narrow, so it needn't be nearer the real one than the gap without.", "r²SCAN can choose the wrong magnetic order, or give one to a crystal that really has none."], "caution": "Some of these results are doubtful; see the notes after them.", "values": {"formation_energy_eV_per_atom": -3.315, "energy_above_hull_meV_per_atom": 0, "cohesive_energy_eV_per_atom": 4.65, "band_gap_eV": 1.16, "gap_is_direct": true, "least_direct_gap_eV": 1.16, "density_g_per_cm3": 5.37, "volume_Å3_per_atom": 13.0, "magnetic_order": "ferromagnetic", "kind_of_order_is_decided_in_this_method": false, "net_moment_μB_per_formula_unit": 1.0, "formation_energy_with_spin_orbit_eV_per_atom": -3.328, "band_gap_with_spin_orbit_eV": 0.84, "dimensions_of_bonding": 3, "is_polar": true, "nearest_neighbours_Å": {"Ge–F": 1.79, "Yb–F": 2.12}, "neighbours": {"Yb": "8 F at 2.12 to 2.39 Å [YbF₈ triangular dodecahedron]", "Ge": "6 F (2 at 1.79, 2 at 1.80 and 2 at 1.81 Å) [GeF₆ octahedron]", "F1, F3, F4, F5, F6 and F7": "1 Ge at 1.79 to 1.81 Å and 1 Yb at 2.20 to 2.39 Å", "F2": "2 Yb at 2.12 and 2.16 Å (148° apart)"}, "shortest_distances_of_other_pairs_Å": {"Yb–Ge": 3.91}, "lowest_mixture_of_other_formulas": [{"formula": "GeF4", "space_group": "Cmce", "share_of_atoms": 0.556, "formation_energy_eV_per_atom": -2.532, "structure_is_from": "our own calculations"}, {"formula": "YbF3", "space_group": "Pnma", "share_of_atoms": 0.444, "formation_energy_eV_per_atom": -4.123, "structure_is_from": "the Materials Project"}], "energy_above_that_mixture_meV_per_atom": -76}, "structure": {"cell": {"a": 5.736, "b": 5.36, "c": 7.819, "beta": 103.17}, "sites": [["Yb", "2a", 0.1565, 0, 0.1907], ["Ge", "2a", 0.3138, 0.0153, 0.7239], ["F", "2a", 0.0984, 0.768, 0.7077], ["F", "2a", 0.0723, 0.6735, 0.0274], ["F", "2a", 0.0789, 0.2472, 0.6948], ["F", "2a", 0.2783, 0.0071, 0.4904], ["F", "2a", 0.3604, 0.0301, 0.9574], ["F", "2a", 0.4371, 0.3002, 0.2537], ["F", "2a", 0.48, 0.7698, 0.2701]], "relaxed_in": "r²SCAN", "before_relaxation": {"source": "a guess, made by putting other elements into another crystal's structure, and relaxing or resizing it with learned potentials", "space_group": "P2_1", "cell": {"a": 5.712, "b": 5.399, "c": 7.813, "beta": 103.09}, "sites": [["Yb", "2a", 0.1618, 0, 0.1884], ["Ge", "2a", 0.3078, 0.0147, 0.7226], ["F", "2a", 0.0729, 0.7883, 0.7077], ["F", "2a", 0.0742, 0.6698, 0.0274], ["F", "2a", 0.0907, 0.2644, 0.7004], ["F", "2a", 0.2706, 0.0058, 0.4886], ["F", "2a", 0.3618, 0.0288, 0.9585], ["F", "2a", 0.459, 0.281, 0.2572], ["F", "2a", 0.4683, 0.7512, 0.274]]}}, "notes_on_the_results": {"notes": ["The lowest orders that were compared lie within 1 meV per magnetic atom of each other, so in this method the crystal would order only below about 10 K, if at all, unless other pairs of spins couple more strongly.", "Through its 8 F, Yb shares corners with 2 Yb and 6 Ge. Through its 6 F, Ge shares corners with 6 Yb.", "The GeF₄ in the mixture lies 4 meV per atom below a measured form, which is in space group I-43m (COD 1530188).", "The magnetic order is undecided, since the lowest states are too close to rank with confidence.", "The band gap is direct, at Γ. Both edges of the gap belong to the minority spin."]}, "run_times": {"relaxation_and_ground_state": ["The learned potential PET-MAD, first guess at the structure, which DFT may not use (18 atoms): 14 s on 4 vCPUs (Intel Xeon).", "Our DFT code, r²SCAN single point, 9 runs (18 atoms): from 19 s (30 k-points, light settings) to 63 s (36 k-points, spin-polarised) on 4 vCPUs (Intel Xeon), summing to 6.5 min.", "Our DFT code, r²SCAN single point, 11 runs (spin-polarised): from 11 s (36 atoms, 18 k-points, light settings) to 50 s (18 atoms, 180 k-points) on 16 vCPUs, summing to 5.7 min.", "Our DFT code, r²SCAN relaxation (18 atoms, 36 k-points, spin-polarised, 8 steps): 22 s on 16 vCPUs (AMD EPYC).", "Our DFT code, r²SCAN single point with band energies, 3 runs (18 atoms, spin-polarised): from 10 s (30 k-points, bands at 17 k-points) to 76 s (210 k-points, bands at 5 k-points) on 16 vCPUs, summing to 2.0 min.", "Our DFT code, r²SCAN+SOC single point with band energies, 2 runs (18 atoms, 30 k-points): 21 s (bands at 17 k-points) and 29 s (with a search for the band edges over many further k-points) on 16 vCPUs (AMD EPYC).", "Together these used 2.8 vCPU-hours."]}}